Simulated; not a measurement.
{"formula": "V3Ag", "space_group": "Cmmm", "property": "relaxed structure and formation energy", "method": {"name": "r²SCAN", "program": "dft", "known_error": "On magnetic metals in our tests, it missed measured formation enthalpies by 0.08 eV per atom and volumes by 2% on average. Its competing phases and elements may have used any of our builds. Put on one zero, their energies agreed within 0.13 meV per atom in nine of ten, but about one magnetic run in fifty ended in another state."}, "notes": ["The hull is built from a list of measured and predicted phases of these elements, in the same method. Most of those were relaxed by a learned potential and then loosely by DFT, which in a few left the potential's cell as it was.", "In our tests the cohesive energies of 22 transition metals missed by 0.4 eV per atom on average, and a compound carries its elements' errors in proportion.", "The states at the Fermi level are averaged over about 0.1 eV.", "A label such as V1 counts that element's sites, in the structure's order.", "The formation energy is relative to bcc V and fcc Ag.", "Our list of phases has no other structure of this formula, so none was compared."], "caution": "Some of these results are doubtful; see the notes after them.", "values": {"formation_energy_eV_per_atom": 0.147, "energy_above_hull_meV_per_atom": 147, "cohesive_energy_eV_per_atom": 4.07, "band_gap_eV": 0.0, "states_at_fermi_level_per_eV_per_atom": 0.93, "unenhanced_sommerfeld_coefficient_mJ_per_K2_per_mol_of_atoms": 2.2, "density_g_per_cm3": 7.53, "volume_Å3_per_atom": 14.38, "magnetic_order": "antiferromagnetic", "kind_of_order_is_decided_in_this_method": false, "net_moment_μB_per_formula_unit": 0.0, "dimensions_of_bonding": 3, "is_polar": false, "nearest_neighbours_Å": {"V–V": 2.53, "Ag–Ag": 2.64}, "neighbours": {"V1": "14 V at 2.53 to 3.08 Å", "V2": "10 V at 2.53 to 3.08 Å and 4 Ag (2 at 2.81 and 2 at 3.18 Å)", "Ag": "6 Ag (4 at 2.64 and 2 at 3.08 Å) and 8 V (4 at 2.81 and 4 at 3.18 Å)"}, "lowest_mixture_of_other_formulas": [{"formula": "V", "share_of_atoms": 0.75}, {"formula": "Ag", "share_of_atoms": 0.25}], "energy_above_that_mixture_meV_per_atom": 147}, "structure": {"cell": {"a": 3.078, "b": 4.295, "c": 8.702}, "sites": [["V", "2a", 0, 0, 0], ["V", "4l", 0, 0.5, 0.2302], ["Ag", "2d", 0, 0, 0.5]], "relaxed_in": "r²SCAN", "before_relaxation": {"source": "a guess, made by putting other elements into a known structure and scaling its cell", "space_group": "Cmmm", "cell": {"a": 3.208, "b": 4.044, "c": 8.772}, "sites": [["V", "2a", 0, 0, 0], ["V", "4l", 0, 0.5, 0.2509], ["Ag", "2d", 0, 0, 0.5]]}}, "notes_on_the_results": {"notes": ["DFT reaches this structure both by itself and after a learned potential has taken the relaxation's first steps. No distortion of lower symmetry was looked for, except any that an order of spins or orbitals brings, so the crystal may be unstable against one.", "The magnetic order is undecided, since the lowest states are too close to rank with confidence. DFT often gives a metal weak moments that the real one lacks, so this one's may not be real.", "In its magnetic order, a distortion strains the crystal by up to 0.6%, which is averaged out in the structure that is given."]}, "run_times": {"relaxation_and_ground_state": ["The learned potential PET-OMat, first guess at the structure, which DFT may not use (4 atoms): 10 s on 4 vCPUs (AMD EPYC).", "r²SCAN single point, 13 runs: from 7 s (4 atoms, 810 k-points, light settings) to 42 s (8 atoms, 486 k-points, spin-polarised, light settings) on 4 vCPUs (AMD EPYC), summing to 4.2 min.", "r²SCAN single point, 3 runs (8 atoms, spin-polarised): from 15 s (512 k-points, light settings) to 62 s (1,936 k-points) on 16 vCPUs (AMD EPYC), summing to 1.7 min.", "r²SCAN relaxation, 3 runs (4 atoms): from 13 s to 18 s (both of those: 648 k-points, 6 steps) on 4 vCPUs (AMD EPYC), summing to 45 s.", "r²SCAN relaxation, 4 runs: from 13 s (4 atoms, 4,056 k-points, 7 steps) to 54 s (4 atoms, 3,872 k-points, spin-polarised, 7 steps) on 16 vCPUs (AMD EPYC), summing to 2.3 min.", "r²SCAN single point with band energies (8 atoms, 1,936 k-points, bands at 567 k-points, spin-polarised): 71 s on 16 vCPUs (AMD EPYC).", "Together these used 1.7 vCPU-hours."]}}